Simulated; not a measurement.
{"formula": "Na2Rh3O6", "space_group": "C2/m", "property": "band gap", "method": {"name": "HSE06, without phonons or spin–orbit coupling", "program": "dft", "known_error": "We have no test on such magnets, and in our tests on 44 magnetic insulators of 3d metals HSE06 missed the measured gap by 0.7 eV on average."}, "notes": ["The least direct gap is taken within one spin.", "In our tests on eight semiconductors of Ru or Ir, HSE06's gaps were 0.3 eV wider than measured on average, and r²SCAN's were the nearer in six.", "HSE06's band edges were sought on its k-mesh, at points where the ground state's bands lie at or near their edges, and where its own levels pointed to a narrower gap. So a place that symmetry doesn't fix is usually taken from those bands, and is only rough.", "An atomic sphere holds only a third to three quarters of a 4d or 5d ion's spin.", "Coordinates of k are in the reciprocal axes of the conventional cell.", "The remaining notes are on the crystal's structure and ground state.", "Without a U, r²SCAN can turn an insulating oxide or halide with moments into a metal.", "r²SCAN can give a metal moments that are too large, or that the real one lacks, and can choose the wrong order."], "caution": "Some of these results are doubtful; see the notes after them.", "structure": {"cell": {"a": 5.328, "b": 9.208, "c": 5.536, "beta": 108.65}, "sites": [["Na", "4g", 0, 0.1668, 0], ["Rh", "2c", 0, 0, 0.5], ["Rh", "4h", 0, 0.3349, 0.5], ["O", "4i", 0.265, 0, 0.3059], ["O", "8j", 0.2281, 0.1684, 0.6894]], "relaxed_in": "r²SCAN", "starting_structure": "a calculated one from the Alexandria database"}, "values": {"band_gap_eV": 0.27, "gap_type": "indirect", "valence_top_at": "zone-boundary point k = (0, 1, 0.5)", "conduction_bottom_at": "near k = (0.33, 1, −0.33)", "least_direct_gap_eV": 0.38, "least_direct_gap_at": "zone-boundary point k = (0, 1, 0.5)", "sizes_of_the_largest_moments_within_atomic_spheres_μB": {"Rh": 0.36}}, "ground_state": {"method": "r²SCAN", "program": "dft", "energy_above_hull_meV_per_atom": 22, "band_gap_eV": 0.0, "magnetic_order": "ferromagnetic", "kind_of_order_is_decided_in_this_method": false}, "notes_on_the_results": {"notes": ["Both edges belong to the minority spin.", "HSE06 can hold up moments and open a false gap in a compound of a 4d or 5d metal that is really a metal, as many ruthenates and molybdates are.", "The remaining notes are on the crystal's structure and ground state.", "The magnetic order is undecided, since the lowest states are too close to rank with confidence."]}, "run_times": {"this_property": ["HSE06 single point with band energies, 2 runs (11 atoms, 5×5×5 k-mesh, spin-polarised): 7.0 min (bands at 5 k-points) and 13 min (bands at 13 k-points) on 16 vCPUs (Intel Xeon).", "PBEsol+U single point (11 atoms, 3×3×3 k-mesh, spin-polarised): 6 s on 4 vCPUs (Intel Xeon).", "HSE06 single point (11 atoms, 5×5×5 k-mesh, spin-polarised): 1.8 min on 16 vCPUs (Intel Xeon).", "Together these used 5.9 vCPU-hours."]}}